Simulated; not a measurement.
{"formula": "CaLa2Se4", "space_group": "I-42d", "property": "large polarons", "method": {"name": "r²SCAN+rVV10, by Fröhlich's model and Feynman's solution of it, from the band masses, the Born charges and the vibrations at Γ, with the response to a field in r²SCAN", "program": "dft", "known_error": "In our tests on six simple semiconductors and halides, the electrons' coupling lay within 20% of the value that follows from measurements in five (listed by Devreese, arXiv:cond-mat/0004497) and was half of it in CuCl (whose measured phonon we took from memory), and holes, edges of d or f bands and compounds of Pb, Bi or Po weren't tested."}, "notes": ["Spin–orbit coupling is left out. Where an edge is made of the levels of Se, other than s levels, it can change that carrier's mass severalfold, and the other values change with the mass.", "Masses are in electron masses, at the polar phonons' energy from each band edge, and α is the Fröhlich coupling. The model leaves out short-range forces, which can trap a carrier whatever its α.", "Here k is in the reciprocal vectors of the cell that is given.", "The remaining notes are on the crystal's structure and ground state.", "The gap in r²SCAN+rVV10 is typically 20 to 30% too narrow, by our tests."], "structure": {"cell": {"a": 8.986, "c": 9.066}, "sites": [["Ca", "4a", 0, 0, 0], ["La", "8d", 0.3713, 0.25, 0.125], ["Se", "16e", 0.073, 0.18, 0.3025]], "relaxed_in": "r²SCAN+rVV10", "starting_structure": "a calculated one, made by putting other elements into a structure from the Materials Project or the Crystallography Open Database and relaxing it with the learned potential PET-OMat"}, "values": {"electron_frohlich_coupling": 1.45, "electron_polaron_binding_meV": 38, "electron_polaron_mass_m_e": 0.78, "hole_frohlich_coupling": null, "hole_polaron_binding_meV": null, "hole_polaron_mass_m_e": null, "mean_longitudinal_polar_phonon_meV": 26}, "ground_state": {"method": "r²SCAN+rVV10", "program": "dft", "energy_above_hull_meV_per_atom": 6, "magnetic_order": "none"}, "notes_on_the_results": {"notes": ["ε∞ is 7.65 and ε₀ is 20.1, and 1/ε∞ − 1/ε₀, as a mean over directions, is 0.0809. The longitudinal polar modes that screen most lie between 20 and 28 meV.", "Electrons, at Γ: the conductivity mass is 0.60, and α uses ⟨√m⟩² = 0.60. Summed over the polar modes, α is 1.45, and with a mean phonon of 26 meV the length √(ħ/2mω) is 15.7 Å. The polaron is bound by 38.0 meV, and its mass is 0.78.", "Holes, at the zone-boundary point k = (0, 0, 1): the conductivity mass is 0.77, and α uses ⟨√m⟩² = 0.80, over 2 bands. Summed over the polar modes, α is 1.66, and with a mean phonon of 26 meV the length √(ħ/2mω) is 13.6 Å. The polaron is bound by 43.8 meV, and its mass is 1.1. The bands' mixing, which is left out, would make the polaron heavier. By direction and band, the masses run from about 0.52 to 1.7 or more, so one mass stands for them only roughly. None of these numbers for the holes counts as a value, since in r²SCAN+rVV10 another valley at a point near k = (0, 0, 0.11), or a flat stretch of the band, lies within 0.05 eV of their edge, and the model leaves that out."]}, "run_times": {"this_property": ["r²SCAN+rVV10 finite-difference Γ-point phonons with their ground state (14 atoms, 45 k-points): 3.1 min on 16 vCPUs (Intel Xeon).", "r²SCAN DFPT permittivity and Born charges with their ground state (14 atoms, 45 k-points, further k-points of its own for the field's response): 37 s on 16 vCPUs (AMD EPYC).", "r²SCAN+rVV10 single point with band energies, 2 runs (14 atoms, 3×3×3 k-mesh, bands at 49 k-points): 9 to 19 s each on 16 vCPUs.", "r²SCAN+rVV10 single point with band energies, 2 runs (14 atoms, 3×3×3 k-mesh): 24 s (bands at 5 k-points) and 42 s (bands at 6 k-points) on 4 vCPUs (Intel Xeon).", "Together these used 71 vCPU-minutes."]}}